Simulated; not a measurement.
{"formula": "BaRh2Ge2", "space_group": "P2_1/c", "property": "band gap", "method": {"name": "HSE06, without phonons or spin–orbit coupling", "program": "dft", "known_error": "In our tests HSE06 closed several narrow gaps, of up to 0.3 eV, and an optical one of 0.75 eV. A zero can also be false where the real crystal has a lower symmetry."}, "caution": "The crystal's structure or ground state is in some doubt; see the notes after the results.", "values": {"band_gap_eV": 0.0}, "structure": {"cell": {"a": 8.179, "b": 6.772, "c": 7.884, "beta": 92.85}, "sites": [["Ba", "4e", 0.234, 0.115, 0.4949], ["Rh", "4e", 0.1439, 0.6652, 0.6695], ["Rh", "4e", 0.3755, 0.6019, 0.3894], ["Ge", "4e", 0.0747, 0.5797, 0.3663], ["Ge", "4e", 0.4405, 0.6517, 0.6885]], "relaxed_in": "r²SCAN", "starting_structure": "a calculated one from the Open Quantum Materials Database"}, "ground_state": {"method": "r²SCAN", "program": "dft", "energy_above_hull_meV_per_atom": 16, "band_gap_eV": 0.0, "magnetic_order": "none"}, "notes_on_the_results": {"notes": ["The remaining notes are on the crystal's structure and ground state.", "The crystal lies 16 meV per atom above another structure of this formula, one from the Materials Project in space group I4/mmm."]}, "run_times": {"this_property": ["HSE06 single point with band energies (20 atoms, 36 k-points, bands at 12 k-points): 67 s on 32 vCPUs (Intel Xeon)."]}}